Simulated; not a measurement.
{"formula": "Cs4HF3", "space_group": "Pm-3m", "property": "phonon spectrum", "method": {"name": "harmonic phonons by finite displacements in r²SCAN+rVV10", "program": "The DFT code for the forces and phonopy 4.13 for the interpolation, with our own scripts for the force constants and sums", "known_error": "In our tests of r²SCAN on insulators without moments, the highest optical frequency at Γ, without any longitudinal shift, was typically 1.3% from the measured one (91 crystals) and the entropy at 298 K 1.2% (62), with nine in ten within about 6 and 4%, but one soft polar mode was 30% too low."}, "notes": ["The force constants are from frozen waves at 6 distinct wavevectors, on a superlattice that is at least 20 Å across.", "The LO–TO splitting is from Born charges and ε∞ found by perturbation theory with r²SCAN.", "The optical frequencies at Γ are without the shift of the longitudinal modes.", "The sums over the modes are given whether or not the crystal survives to each temperature, and leave out anharmonicity and thermal expansion.", "An instability between the calculated wavevectors could be missed, as could a weak one to a uniform strain.", "The Debye temperature is that of a Debye spectrum with the same mean frequency, and can lie far from the usual one, which rests on the sound waves.", "The dispersion's lines are in the reciprocal axes of the conventional cell, and run from Γ up to the wave that doubles the primitive cell. A point with * is interpolated, which is least sure for the lowest branches, and can make a real mode imaginary. At ζ = 0 the longitudinal modes have their shift for that direction.", "The remaining notes are on the crystal's structure and ground state.", "The gap in r²SCAN+rVV10 is typically 20 to 30% too narrow, by our tests."], "structure": {"cell": {"a": 5.998}, "sites": [["Cs", "1a", 0, 0, 0], ["Cs", "3c", 0, 0.5, 0.5], ["H", "1b", 0.5, 0.5, 0.5], ["F", "3d", 0.5, 0, 0]], "relaxed_in": "r²SCAN+rVV10", "starting_structure": "a calculated one from the Alexandria database"}, "values": {"has_imaginary_modes": false, "highest_frequency_cm-1": 731, "optical_frequencies_at_gamma_cm-1": [33, 33, 33, 35, 35, 35, 69, 69, 69, 128, 128, 128, 130, 130, 130, 135, 135, 135, 562, 562, 562], "highest_longitudinal_frequency_at_gamma_cm-1": 661, "frequencies_at_zone_boundary_cm-1": {"X": [26, 26, 27, 27, 54, 54, 58, 58, 61, 62, 72, 73, 130, 130, 132, 132, 136, 136, 166, 182, 199, 572, 572, 731], "M": [44, 44, 45, 47, 48, 48, 48, 56, 72, 77, 80, 80, 134, 134, 135, 144, 144, 170, 170, 205, 206, 581, 723, 723], "R": [47, 47, 47, 48, 48, 48, 56, 56, 78, 90, 90, 90, 146, 146, 146, 146, 146, 190, 190, 190, 225, 724, 724, 724]}, "dispersion_cm-1": {"(ζ, 0, 0)": {"ζ = 0": [0, 0, 0, 33, 33, 33, 35, 35, 35, 69, 69, 69, 128, 128, 130, 130, 130, 135, 135, 135, 194, 562, 562, 661], "ζ = 1/8*": [8, 8, 23, 34, 34, 37, 37, 41, 41, 68, 68, 73, 128, 128, 130, 130, 135, 135, 136, 141, 198, 564, 564, 675], "ζ = 1/4*": [15, 15, 33, 33, 42, 42, 43, 52, 53, 66, 66, 78, 129, 129, 131, 131, 136, 136, 149, 155, 203, 567, 567, 704], "ζ = 3/8*": [21, 21, 30, 30, 49, 49, 58, 60, 60, 62, 62, 78, 130, 130, 132, 132, 136, 136, 161, 172, 203, 570, 570, 724], "ζ = 1/2": [26, 26, 27, 27, 54, 54, 58, 58, 61, 62, 72, 73, 130, 130, 132, 132, 136, 136, 166, 182, 199, 572, 572, 731]}, "(ζ, ζ, 0)": {"ζ = 0": [0, 0, 0, 33, 33, 33, 35, 35, 35, 69, 69, 69, 128, 128, 130, 130, 130, 135, 135, 135, 194, 562, 562, 661], "ζ = 1/8*": [11, 20, 27, 35, 37, 39, 40, 41, 47, 68, 71, 72, 129, 131, 131, 134, 136, 138, 138, 145, 197, 565, 589, 671], "ζ = 1/4": [23, 35, 40, 40, 46, 49, 51, 51, 63, 64, 72, 75, 130, 132, 136, 136, 139, 151, 153, 170, 202, 572, 648, 694], "ζ = 3/8*": [35, 43, 44, 44, 48, 50, 55, 55, 67, 72, 77, 78, 133, 134, 135, 142, 143, 164, 165, 195, 205, 578, 702, 715], "ζ = 1/2": [44, 44, 45, 47, 48, 48, 48, 56, 72, 77, 80, 80, 134, 134, 135, 144, 144, 170, 170, 205, 206, 581, 723, 723]}, "(ζ, ζ, ζ)": {"ζ = 0": [0, 0, 0, 33, 33, 33, 35, 35, 35, 69, 69, 69, 128, 128, 130, 130, 130, 135, 135, 135, 194, 562, 562, 661], "ζ = 1/8*": [21, 21, 31, 38, 39, 39, 45, 46, 46, 70, 71, 71, 131, 131, 132, 136, 136, 141, 141, 148, 196, 590, 590, 668], "ζ = 1/4*": [37, 37, 44, 46, 46, 57, 58, 58, 61, 69, 75, 75, 137, 137, 138, 141, 141, 164, 164, 175, 203, 651, 651, 692], "ζ = 3/8*": [45, 45, 46, 49, 49, 52, 56, 56, 74, 82, 85, 85, 143, 143, 143, 145, 145, 183, 183, 188, 218, 704, 704, 717], "ζ = 1/2": [47, 47, 47, 48, 48, 48, 56, 56, 78, 90, 90, 90, 146, 146, 146, 146, 146, 190, 190, 190, 225, 724, 724, 724]}}, "density_of_states": {"bin_width_cm-1": 40, "percent_of_modes": [9, 39, 2, 25, 9, 3, 0, 0, 0, 0, 0, 0, 0, 0, 3, 2, 2, 4, 2]}, "mean_frequency_cm-1": 167, "mean_frequency_by_element_cm-1": {"Cs": 58, "H": 655, "F": 151}, "debye_temperature_of_the_mean_frequency_K": 321, "widest_gap_cm-1": 337, "branch_groups": [{"branches": 12, "range_cm-1": [0, 90], "kinetic_energy_percent": {"Cs": 96}}, {"branches": 9, "range_cm-1": [128, 225], "kinetic_energy_percent": {"F": 95}}, {"branches": 3, "range_cm-1": [562, 731], "kinetic_energy_percent": {"H": 99}}], "zero_point_energy_meV_per_atom": 31.1, "vibrational_free_energy_meV_per_atom": {"50 K": 29, "100 K": 21, "200 K": -7, "298 K": -47, "600 K": -209, "1000 K": -483}, "vibrational_entropy_J_per_K_mol_atoms": {"50 K": 9.5, "100 K": 20.3, "200 K": 34.0, "298 K": 42.9, "600 K": 59.4, "1000 K": 71.9}, "isochoric_heat_capacity_J_per_K_mol_atoms": {"50 K": 12.5, "100 K": 18.1, "200 K": 21.4, "298 K": 22.8, "600 K": 24.2, "1000 K": 24.7}, "isochoric_specific_heat_at_298_K_J_per_g_K": 0.309, "mean_on_site_force_constant_N_per_m": {"Cs": 33, "H": 26, "F": 27}, "rms_displacement_along_one_axis_at_298_K_Å": {"Cs": 0.16, "H": 0.209, "F": 0.172}, "rms_displacement_along_one_axis_at_0_K_Å": {"Cs": 0.05, "H": 0.164, "F": 0.081}}, "ground_state": {"method": "r²SCAN+rVV10", "program": "dft", "energy_above_hull_meV_per_atom": 7, "magnetic_order": "none"}, "notes_on_the_results": {"notes": ["The zone's boundary is listed only where a wave doubles the cell. The softest mode there has 88% of its kinetic energy on Cs and 12% on F, and moves the atoms mostly across the wavevector."]}, "run_times": {"this_property": ["r²SCAN+rVV10 single point (8 atoms, 128 k-points): 4 s on 4 vCPUs (AMD EPYC).", "r²SCAN+rVV10 single point, 18 runs: from 4 s (8 atoms, 128 k-points) to 42 s (16 atoms, 4×4×4 k-mesh) on 16 vCPUs, summing to 3.1 min.", "r²SCAN DFPT permittivity and Born charges with their ground state (8 atoms, 54 k-points, further k-points of its own for the field's response): 8 s on 4 vCPUs (AMD EPYC).", "phonopy, phonon spectrum and thermal properties from given force constants (8 atoms): 1 s on 4 vCPUs (AMD EPYC).", "phonopy, phonon density of states from given force constants (8 atoms): 2 s on 4 vCPUs (AMD EPYC).", "phonopy, phonon dispersion from given force constants (8 atoms): 1 s on 4 vCPUs (AMD EPYC).", "Together these used 51 vCPU-minutes."]}}